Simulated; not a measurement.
{"film": "amorphous In–Ga–Zn oxide (In:Ga:Zn = 2:1:3)", "defect": "one H in an oxygen vacancy", "method": "Plane-wave PAW DFT in VASP 6.6.1, with the potentials In_d, Ga_d_GW, Zn, O and H, at 450 eV, in a periodic amorphous cell of about 72 metal atoms, made self-consistent at the one k-point (¼, ¼, ¼). Each run begins with a rough one in PBEsol, which in a charged cell gives a BRMIX warning, as it starts from neutral atoms. Every run is a single point at a structure that r²SCAN relaxed in our DFT code, in a cell that a learned potential had quenched. A defect's structure is a minimum from a search about one site. It needn't be the lowest there, nor its charge the stable one. The cell has one defect for about 100 O, and a uniform background cancels any charge. Its O are matched to the perfect film's by the least movement, which also names any vacant site, and a distance from the defect is from the nearest of that site and its H. r²SCAN and LAK are meta-GGAs, and HSE06 is a screened hybrid. A shift is a core electron's binding energy, as XPS sees it, less its element's mean in the perfect cell. An initial-state shift has no hole, and is that of the depth of r²SCAN's 1s level, for the metals too. A shift with the hole comes from the cost in total energy of taking an electron from one atom's O 1s, In 3d, Ga 2p or Zn 2p shell and out of the cell, while the valence electrons relax, without spin, and the atoms and the other core electrons are held. That cost less the 1s level's depth is set against its mean over eight O, or two atoms of that metal, drawn at random from the perfect cell, and the difference is added to the initial-state shift. A defect's cell is aligned with the perfect one on the levels of the half of the atoms that lie furthest from the defect. The atoms described are any hydroxyl's O, the nearest metal to any H on metal and, where electrons are trapped, the nearby metal or pair of metals whose spheres gain most s electrons in r²SCAN. Beside an H, those must also match the metals that hold the electrons in our DFT code. If that leaves no O or no metal, the most changed one is added, which is that within 4 Å whose 1s level the defect moves most, up or down. In, Ga and Zn count as bonded to O within 2.65, 2.35 and 2.5 Å, and to H within 2.45, 2.2 and 2.25, and H to O within 1.3.", "film's_making": "The film is modelled by 7 cubic, periodic and stoichiometric cells of 162 atoms, with no surface and no hydrogen of their own. A learned potential cooled each from a melt, at 10 K/ps from 1,900 to 700 K, at no pressure. 3 more of this film's cells were dropped for beginning to crystallise. r²SCAN relaxed the cells to zero pressure, though a cube keeps a shear stress of about 1 GPa, and aged them: it put a vacancy (neutral, and +2) or a proton at each O, or a hydride beside each metal atom, relaxed, undid that and relaxed again, and kept any form that was over 0.04 eV lower with no O–O or metal–metal bond. A wider search can still find lower ones. A sputtered or ALD film isn't made so, and its structure may differ.", "known_errors": "An initial-state shift can have the wrong sign beside a defect: in our first 450 or so defects, r²SCAN's hole added 0.4 to 1.0 eV at a hydroxyl, and took 0.3 to 1.0 eV from a metal with trapped electrons, 0.2 ± 0.1 from a hydride's metal and 0.1 ± 0.2 from an O beside a vacancy. Beside a charged defect that was alone, with no free carriers, the shifts would be roughly 0.2 eV higher for each positive charge and lower for each negative one, which can be 100% of them, and that isn't added. The few drawn atoms leave the zero of the shifts with a hole unsure by about 0.04 eV, or 8% of a shift of 0.5 eV. In five defects' cells, a cutoff of 600 eV or four k-points moved r²SCAN's shifts by at most 0.01 eV, or 2% of their mean size. Between gases, such shifts were within about 5% of those of PySCF with all electrons, though each metal had only two or three gases. No larger cell was tried, and no second code has repeated a film.", "lab_check": "Against hydroxyls' measured O 1s shifts in eight crystalline hydroxides and oxyhydroxides, r²SCAN's were 14% (0.16 eV) off on average, mostly too small, which passes our bar of 25%. LAK's and HSE06's were 12% off. In amorphous InGaZnO₄, ZnGa₂O₄ and ZnAl₂O₄, seven separations of O 1s from a metal's line, less the same in that metal's own oxide, were 92% (0.23 eV) off in r²SCAN, which misses that bar, though the sources themselves scatter by 0.1 to 0.3 eV. The shifts of metal–metal bonds in GaSe and InSe had the right sign and were 33% too small, but are too few for a test. No shift at a vacancy or a hydride was checked.", "series": "XPS shifts: single H atoms in oxygen vacancies in amorphous In–Ga–Zn oxide (In:Ga:Zn = 2:1:3)", "cell": {"name": "cell 3, site 151", "atoms_with_no_defect": "In24 Ga12 Zn36 O90", "side_Å": 12.69, "film's_density_g/cm³": 6.06}, "charge": "−1", "hydrogen_is": "H on metal", "metals_about_the_vacant_site_in_the_perfect_film": "In3", "atoms_within_4_Å_of_the_defect_or_described_below,_by_their_numbers_in_this_cell,_xyz_in_Å": "the vacant site: -0.10 -0.33 0.15; H 161: 0.00 0.00 0.00; In 12: -0.10 1.78 0.14; In 21: 2.17 -1.30 0.84; In 16: -0.25 -1.87 -1.94; O 110: 0.62 -2.81 -0.19; Ga 28: -2.38 -0.21 1.49; O 86: -2.17 1.58 0.92; O 141: 0.33 1.81 -2.26; O 147: -1.83 -2.04 1.84; O 77: 2.10 0.50 2.06; Ga 25: -0.94 -3.26 0.75; O 115: -3.23 -0.50 -0.18; O 127: -1.25 0.23 3.12; O 78: 1.59 -1.08 -2.60; O 152: 1.18 -2.23 2.53; O 148: -1.84 -2.99 -0.89; O 130: 0.00 2.54 2.22; Zn 52: -0.42 -1.65 3.26; Zn 56: 0.64 0.97 3.26; O 79: -1.55 -0.69 -3.03; O 158: 1.77 3.02 -0.04; In 1: 2.03 0.88 -2.96; Zn 60: -1.15 1.14 -3.39; Zn 48: -3.49 1.39 -0.57; O 90: -0.79 3.68 -0.67; Zn 68: 3.98 -0.58 -0.98", "about_this_form": ["This form is a minimum in r²SCAN, but not in HSE06. Relaxing it in HSE06 in our DFT code led to another structure, with a move of 0.6 Å. All values here, HSE06's included, are at r²SCAN's structure.", "In r²SCAN this form's highest filled level lies over the conduction edge or within 0.3 eV of it, so in a larger cell the band may take its electrons.", "Its H is bonded as at charge +1, and metals nearby trap the two further electrons. Except in Ga-rich films with no In, such forms nearly always lie over their site's form at +1 in HSE06, even with the Fermi level at the conduction edge."], "atoms": [{"line": "O 1s of atom 152", "is": "the most changed O within 4 Å", "neighbours_(and_how_many_O_each_metal_has)": "Zn at 1.85 Å (4 O), Zn at 1.94 Å (5 O), In at 2.16 Å (4 O)", "from_the_defect_Å": 3.3, "in_the_perfect_film": "Zn at 1.86 Å (4 O), Zn at 1.90 Å (4 O), In at 2.09 Å (5 O)", "moved_from_there_Å": 0.3, "initial-state_shift_in_r²SCAN_eV": -0.67, "of_which_the_change_from_the_perfect_film_eV": -0.34, "shift_with_the_hole_eV": {"r²SCAN": -0.86, "LAK": -0.86, "HSE06": -0.95}}, {"line": "In 3d of atom 12", "is": "the nearest metal to an H on metal", "neighbours": "O at 2.18, 2.22, 2.22, 2.25 and 2.44 Å; H at 1.79 Å; nearest metal Zn at 3.00 Å", "from_the_defect_Å": 1.79, "in_the_perfect_film": "O at 2.10, 2.19, 2.21, 2.22, 2.25 and 2.37 Å; nearest metal Zn at 3.00 Å", "moved_from_there_Å": 0.04, "initial-state_shift_in_r²SCAN_eV": 0.3, "of_which_the_change_from_the_perfect_film_eV": 0.16, "shift_with_the_hole_eV": {"r²SCAN": 0.1, "LAK": 0.12, "HSE06": 0.06}}, {"line": "In 3d of atom 21", "is": "a metal with a share of the trapped electrons", "neighbours": "O at 2.16, 2.18, 2.23 and 2.39 Å; nearest metal Zn at 2.67 Å", "from_the_defect_Å": 2.56, "in_the_perfect_film": "O at 2.09, 2.12, 2.12, 2.16 and 2.22 Å; nearest metal Zn at 3.14 Å", "moved_from_there_Å": 0.59, "s_electrons_gained_in_r²SCAN": 0.15, "initial-state_shift_in_r²SCAN_eV": -0.19, "of_which_the_change_from_the_perfect_film_eV": -0.01, "shift_with_the_hole_eV": {"r²SCAN": -0.92, "LAK": -0.95, "HSE06": -1.04}}, {"line": "Zn 2p of atom 68", "is": "a metal with a share of the trapped electrons", "neighbours": "O at 2.01, 2.04 and 2.14 Å; nearest metal In at 2.67 Å", "from_the_defect_Å": 4.14, "in_the_perfect_film": "O at 1.94, 1.95, 2.01 and 2.14 Å; nearest metal Zn at 2.74 Å", "moved_from_there_Å": 0.28, "s_electrons_gained_in_r²SCAN": 0.07, "initial-state_shift_in_r²SCAN_eV": 0.34, "of_which_the_change_from_the_perfect_film_eV": 0.29, "shift_with_the_hole_eV": {"r²SCAN": -0.35, "LAK": -0.44, "HSE06": -0.44}}], "other_atoms_within_4_Å": {"columns": "the atom (and its neighbours), its distance from the defect in Å, its initial-state shift in r²SCAN, and the change in that from the perfect film, in eV", "rows": ["In 16 (5 O, was 6 O) 2.60 -0.01 0.14", "O 110 (In3Ga) 2.60 0.05 0.09", "Ga 28 (5 O) 2.65 -0.24 -0.04", "O 86 (In2GaZn) 2.84 -0.26 -0.01", "O 141 (In3Zn) 2.92 -0.04 -0.08", "O 147 (InGa2Zn) 2.96 0.20 -0.10", "O 77 (In2Zn) 2.99 -0.75 -0.24", "Ga 25 (4 O) 3.11 0.14 -0.03", "O 115 (Ga2Zn) 3.15 -0.57 -0.01", "O 127 (GaZn3) 3.24 -0.12 -0.07", "O 78 (In2Zn) 3.24 -0.21 0.02", "O 148 (InGa2) 3.34 -0.17 -0.06", "O 130 (In2Zn2) 3.37 -0.27 -0.05", "Zn 52 (4 O) 3.40 0.23 0.03", "Zn 56 (4 O) 3.45 -0.31 -0.04", "O 79 (In2Zn) 3.47 -0.27 0.07", "O 158 (In2Zn2) 3.50 0.04 0.02", "In 1 (4 O) 3.70 0.05 -0.01", "Zn 60 (4 O) 3.76 0.05 0.05", "Zn 48 (4 O) 3.80 -0.03 -0.04", "O 90 (In2GaZn) 3.82 0.02 0.05"]}, "initial-state_shifts_in_r²SCAN_of_the_cell's_89_O": {"mean_change_from_the_perfect_film_of_the_14_within_4_Å_eV": -0.05, "greatest_eV": {"here": 0.71, "at_the_same_sites_in_the_perfect_film": 0.71}, "number_over_+0.8_eV": {"here": 0, "at_the_same_sites_in_the_perfect_film": 0}}, "rough_addition_to_the_shifts_beside_the_defect_if_it_were_alone,_with_no_background_or_free_carriers,_as_a_point_charge_in_the_film's_calculated_static_permittivity_eV": -0.19, "mean_seconds_for_one_hole_on_16_vCPUs,_with_the_last_two_starting_from_r²SCAN's_orbitals": {"the start in PBEsol": 251, "r²SCAN": 382, "LAK": 488, "HSE06": 2512}, "run_times": ["r²SCAN ground state, with core levels and field gradients, in VASP, 2 runs (162 atoms): 582 to 637 s each on 16 vCPUs (AMD EPYC, Intel Xeon).", "single points with a core hole in r²SCAN, then LAK, then HSE06, in VASP, 4 runs (162 atoms): 2,651 to 4,544 s each on 16 vCPUs (AMD EPYC, Intel Xeon).", "LAK ground state, with core levels and field gradients, in VASP (162 atoms): 504 s on 16 vCPUs (Intel Xeon).", "HSE06 ground state, with core levels and field gradients, in VASP (162 atoms): 2,209 s on 16 vCPUs (AMD EPYC)."]}